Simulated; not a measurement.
{"formula": "TiPtGe", "space_group": "F-43m", "property": "lattice thermal conductivity", "of": {"temperature_K": 600}, "method": {"name": "the phonons' Boltzmann equation with three-phonon, four-phonon and isotope scattering, and wave-like tunnelling between branches, on forces from r²SCAN", "program": "The DFT code, phono3py 4.13 and FourPhonon 1.3, with our own scripts for the force constants", "known_error": "In our test of r²SCAN near 300 K on 44 crystals that are bonded in three dimensions, it lay typically 13% above single crystals' measured values and 50% above polycrystals', and one in ten was off by a factor of 2."}, "notes": ["The crystal is taken as perfectly ordered, and any mixing of its elements on one kind of site, as in a solid solution, would usually lower the conductivity, and greatly if their masses differ widely.", "The conductivity is a mean over directions, for the perfect lattice as it is at 0 K, whether or not that survives to this temperature.", "The force constants were fitted to the forces in 78 randomly displaced supercells, with Born charges found by perturbation theory with r²SCAN.", "The strongest bonds set the cubic forces' share, which says little of a loosely held atom.", "The carriers' medians are weighted by the heat that each mode carries, and that of the free path needn't be the product of the other two. These medians follow whichever modes still carry the heat, so more scattering can raise them.", "Branches are counted from the lowest at each wavevector.", "The phonons' mesh has 4,913 wavevectors, and a listed mode's share of the heat is that of all its equivalent wavevectors together. The modes nearest Γ also stand for the longer waves that the mesh misses, so their shares, and those of the lowest frequencies, depend on the mesh.", "Tunnelling between branches is in the conductivity, and is left out of the shares of the heat and of the medians.", "The grains' walls are taken to scatter every phonon.", "Wavevectors q are in the reciprocal axes of the conventional cell.", "The values leave out spin–orbit coupling.", "The remaining notes are on the crystal's structure and ground state.", "In an intermetallic compound, boride, carbide or silicide of a transition metal, the gap in r²SCAN can be too wide as well as too narrow.", "With spin–orbit coupling a gap in r²SCAN is usually too narrow, so it needn't be nearer the real one than the gap without."], "structure": {"cell": {"a": 5.948}, "sites": [["Ti", "4a", 0, 0, 0], ["Pt", "4c", 0.25, 0.25, 0.25], ["Ge", "4b", 0.5, 0.5, 0.5]], "relaxed_in": "r²SCAN", "starting_structure": "a calculated one from the Materials Project"}, "values": {"conductivity_W_per_m_K": 13, "isotopically_pure_conductivity_W_per_m_K": 13, "conductivity_in_100_nm_grains_W_per_m_K": 7.2, "frequency_below_which_heat_is_carried_in_100_nm_grains_cm-1": {"50%": 79, "90%": 141}, "percent_of_heat_by_the_lowest_three_branches_in_100_nm_grains": 91, "lattice_thermal_diffusivity_mm2_per_s": 5.5, "isochoric_heat_capacity_MJ_per_m3_K": 2.32, "heat_carriers": {"median_free_path_nm": 76, "median_speed_km_per_s": 2.5, "median_lifetime_ps": 20, "percent_of_heat_capacity_that_carries_half_the_heat": 1.4}, "frequency_below_which_heat_is_carried_cm-1": {"50%": 56, "90%": 123}, "percent_of_heat_by_frequency_cm-1": {"0 to 20": 9, "20 to 40": 22, "40 to 60": 21, "60 to 80": 17, "80 to 100": 12, "100 to 120": 8, "120 to 140": 6, "140 to 160": 1, "160 to 180": 1, "over 180": 4}, "percent_of_heat_by_branch": {"1": 30, "2": 27, "3": 38, "4": 2, "5": 0, "6": 1, "7 to 9": 3}, "modes_that_carry_the_most_heat": [{"branch": 3, "at": "q = (2/17, 0, 0)", "equivalent_wavevectors": 6, "frequency_cm-1": 31, "speed_km_per_s": 4.7, "lifetime_ps": 210, "percent_of_heat": 6.0}, {"branch": 3, "at": "q = (1/17, 1/17, 1/17)", "equivalent_wavevectors": 8, "frequency_cm-1": 30, "speed_km_per_s": 5.2, "lifetime_ps": 120, "percent_of_heat": 5.8}, {"branch": 3, "at": "q = (3/17, 1/17, 1/17)", "equivalent_wavevectors": 24, "frequency_cm-1": 54, "speed_km_per_s": 4.7, "lifetime_ps": 36, "percent_of_heat": 3.2}, {"branch": 1, "at": "q = (1/17, 1/17, 1/17)", "equivalent_wavevectors": 8, "frequency_cm-1": 14, "speed_km_per_s": 2.4, "lifetime_ps": 250, "percent_of_heat": 2.7}, {"branch": 2, "at": "q = (1/17, 1/17, 1/17)", "equivalent_wavevectors": 8, "frequency_cm-1": 14, "speed_km_per_s": 2.4, "lifetime_ps": 250, "percent_of_heat": 2.7}, {"branch": 3, "at": "q = (2/17, 2/17, 0)", "equivalent_wavevectors": 12, "frequency_cm-1": 48, "speed_km_per_s": 4.9, "lifetime_ps": 52, "percent_of_heat": 2.7}, {"branch": 1, "at": "q = (3/17, 1/17, 1/17)", "equivalent_wavevectors": 24, "frequency_cm-1": 28, "speed_km_per_s": 2.8, "lifetime_ps": 72, "percent_of_heat": 2.1}, {"branch": 1, "at": "q = (5/17, 3/17, 1/17)", "equivalent_wavevectors": 48, "frequency_cm-1": 44, "speed_km_per_s": 2.5, "lifetime_ps": 43, "percent_of_heat": 1.9}], "heat_capacity_weighted_anharmonic_linewidth_percent_of_frequency": 0.9, "cubic_forces_at_classical_thermal_displacements_percent_of_harmonic": 20, "four_phonon_percent_of_heat_carrying_phonons_scattering": 6, "tunnelling_percent_of_conductivity": 1}, "ground_state": {"method": "r²SCAN", "program": "dft", "energy_above_hull_meV_per_atom": 0, "magnetic_order": "none"}, "notes_on_the_results": {"notes": ["The conductivity would be 7% higher without four-phonon scattering, and 3% lower in the relaxation-time approximation.", "Our own correction for the longest sound waves, which phono3py's mesh samples poorly, gives 10% of the conductivity.", "By the fitted force constants, the lowest optical mode at Γ is 196 cm⁻¹, with 74% of its kinetic energy on Ge and 26% on Pt; and the lowest mode of the waves that double the cell, at L, is 86 cm⁻¹, moving the atoms mostly across the wavevector, with 79% of its kinetic energy on Pt and 14% on Ge.", "A separate calculation of its harmonic spectrum, by frozen waves, found no imaginary mode at its own wavevectors."]}, "run_times": {"this_property": ["Drawing of randomly displaced supercells: 1 s on 4 vCPUs (AMD EPYC).", "r²SCAN single point, 78 runs: from 15 s (21 atoms, 16 k-points) to 38 s (30 atoms, 18 k-points) on 4 vCPUs (AMD EPYC), summing to 32 min.", "r²SCAN single point, 4 runs (30 atoms): from 22 s (36 k-points) to 27 s (48 k-points) on 16 vCPUs (AMD EPYC), summing to 98 s.", "r²SCAN DFPT permittivity and Born charges with their ground state (3 atoms, 7×7×7 k-mesh, further k-points of its own for the field's response): 12 s on 4 vCPUs (AMD EPYC).", "phono3py and FourPhonon, phonon Boltzmann transport with three-phonon scattering and randomly sampled four-phonon processes, after a fit of force constants to given forces (3 atoms, 4,913 three-phonon q-points): 97 s on 16 vCPUs (AMD EPYC).", "Together these used 3.0 vCPU-hours."]}}